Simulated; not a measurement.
{"material": "amorphous Sc₀.₇Tb₀.₃O₁.₅ on SiGe", "family": "amorphous insulators on silicon, germanium and other cubic channels", "design": {"channel": "SiGe", "host": "Sc", "guest": "Tb", "share": 0.3, "nitrogen": 0}, "what": "one periodic stack of amorphous Sc₀.₇Tb₀.₃O₁.₅ and SiGe(001), with two interfaces", "formula": "Sc35Tb15Ge44O91Si44", "method": "A stack is periodic, with two abrupt interfaces on SiGe(001), and has no native oxide, interlayer, hydrogen or fixed charge. The insulator has just enough extra anions to take the electrons of the faces' cut bonds. The channel is an unstrained, ordered cell of eight atoms, and not a random alloy. The insulator was melted and quenched between the faces by the learned potential PET-MAD, with every mass set to 25 u, under restraints that keep the channel whole, its back bonds free of anions, the anions apart and the film unpolarised. Then r²SCAN relaxed it for up to about eight steps at one k-point, with the channel's inner planes held, and lined up the two sides by the potentials at their atoms. The insulator's edges are medians over 6 cells of the glass alone, which PET-MAD quenched and r²SCAN relaxed. They are from PBE0 with 1/ε∞ of exact exchange, in one snapshot of PET-MAD's zero-point and 300 K vibrations. The channel's edges are HSE06's at r²SCAN's lattice, with the valence edge raised as spin–orbit coupling raises r²SCAN's. The code is our DFT code, but for the channel's lattice and spin–orbit shift and the glass's ε∞, which are VASP's.", "check_against_measurements": {"summary": "This method failed its check, against internal photoemission from one group on 12 channels and photoemission from seven groups on silicon. Between channels, a change in the insulator's conduction edge over the channel's valence edge was 0.68 eV off (root mean square), where 0.5 was allowed and predicting no change gives 0.70. A change of insulator was 0.69 eV off for electrons, against 0.64, and 0.87 for holes, against 0.92. Without silica, both were about twice as far off as predicting no change. Against internal photoemission, the conduction edges of insulators other than silica lay 0.5 eV too low on silicon, on average, and 0.5 eV too high on germanium. Barriers for holes were 0.7 eV too high on average, and Al₂O₃'s and HfO₂'s on silicon 0.9 to 2.3 eV too high. Nine of the alloy channels weren't compared, SiGe among them. The channel's gap, which the barrier for electrons subtracts, is unchecked, as are the density, the permittivity and the bonds.", "properties": {}}, "known_limit": "Where our DFT code holds a lanthanide's 4f shell in the core, it uses pslibrary's PAW files with an added f projector. That projector was set by agreement with VASP, so a repeat in VASP isn't wholly independent.", "caveats": ["The potential feels no long-range field, and it sets where the ions near the interface end up, and so the interface's dipole. Melting eight pairs again in r²SCAN moved their mean barriers by up to 0.7 eV, and the standard errors leave that out.", "A stack has a gap if r²SCAN gives it over 0.3 eV at its one k-point. The others are averaged in, and the mean is unsound if they are the majority.", "The learned potential treated Tb as Y. DFT has Tb with its 4f shell in the core, so the edges leave out any 4f levels.", "By our own rule, a cell is partly crystallised if its cations' strongest Bragg peak is over half a perfect crystal's. Glassy ones have 0.15 to 0.4 of it, and some lie between.", "The hybrid's gaps of these glasses can miss those of real films by about 2 eV either way. Silica's is 9.9 eV against a measured 8.9 (Afanas'ev and Stesmans, 2000)."], "this_stack": {"electron_barrier_ev": 2.184, "hole_barrier_ev": 2.669, "r2scan_gap_at_one_k_point_ev": 0.26}, "mean_of_all_stacks": {"electron_barrier_ev": 2.136, "hole_barrier_ev": 2.717, "percent_with_a_gap": 80.0}, "partly_crystallised": false, "strongest_bragg_peak_of_the_cations": 0.201, "mean_atom_of_the_channel_faces": {"bonds_to_insulator_anions": 2.062, "bonds_to_insulator_cations": 0.0, "bonds_along_the_face": 0.0, "share_with_under_four_bonds": 0.0}, "largest_force_left_ev_angstrom": 0.175, "quench_ps": 13.8, "structure_from_learned_potential": {"lattice_angstrom": [[11.106, 0.0, 0.0], [0.0, 11.106, 0.0], [0.0, 0.0, 32.108]], "sites_fractional": [["Si", 0.967, 0.95, 0.4311], ["Ge", 0.2182, 0.2602, 0.4456], ["Si", 0.0764, 0.5245, 0.45], ["Ge", 0.2552, 0.7593, 0.4363], ["Si", 0.526, 0.0253, 0.4379], ["Ge", 0.745, 0.2275, 0.4295], ["Si", 0.5546, 0.5369, 0.4314], ["Ge", 0.7441, 0.7581, 0.4176], ["Si", 0.1217, 0.3859, 0.394], ["Ge", 0.3694, 0.1333, 0.4006], ["Si", 0.1201, 0.8676, 0.3901], ["Ge", 0.3949, 0.6341, 0.3925], ["Si", 0.6263, 0.3753, 0.3909], ["Ge", 0.8863, 0.1124, 0.3888], ["Si", 0.6101, 0.8929, 0.3865], ["Ge", 0.8847, 0.622, 0.3868], ["Si", 0.0057, 0.2542, 0.3484], ["Ge", 0.2489, 0.0047, 0.3504], ["Si", 0.0081, 0.7489, 0.3446], ["Ge", 0.2535, 0.5044, 0.3493], ["Si", 0.4971, 0.2487, 0.3498], ["Ge", 0.7489, 0.0033, 0.3444], ["Si", 0.5041, 0.7546, 0.345], ["Ge", 0.7481, 0.4945, 0.3458], ["Si", 0.1223, 0.125, 0.3027], ["Ge", 0.3778, 0.375, 0.3027], ["Si", 0.1223, 0.625, 0.3027], ["Ge", 0.3778, 0.875, 0.3027], ["Si", 0.6223, 0.125, 0.3027], ["Ge", 0.8778, 0.375, 0.3027], ["Si", 0.6223, 0.625, 0.3027], ["Ge", 0.8778, 0.875, 0.3027], ["Si", 0.0027, 0.0, 0.2594], ["Ge", 0.2472, 0.25, 0.2594], ["Si", 0.0027, 0.5, 0.2594], ["Ge", 0.2472, 0.75, 0.2594], ["Si", 0.5027, 0.0, 0.2594], ["Ge", 0.7472, 0.25, 0.2594], ["Si", 0.5027, 0.5, 0.2594], ["Ge", 0.7472, 0.75, 0.2594], ["Si", 0.1223, 0.375, 0.2162], ["Ge", 0.3778, 0.125, 0.2162], ["Si", 0.1223, 0.875, 0.2162], ["Ge", 0.3778, 0.625, 0.2162], ["Si", 0.6223, 0.375, 0.2162], ["Ge", 0.8778, 0.125, 0.2162], ["Si", 0.6223, 0.875, 0.2162], ["Ge", 0.8778, 0.625, 0.2162], ["Si", 0.0027, 0.25, 0.1729], ["Ge", 0.2472, 0.0, 0.1729], ["Si", 0.0027, 0.75, 0.1729], ["Ge", 0.2472, 0.5, 0.1729], ["Si", 0.5027, 0.25, 0.1729], ["Ge", 0.7472, 0.0, 0.1729], ["Si", 0.5027, 0.75, 0.1729], ["Ge", 0.7472, 0.5, 0.1729], ["Si", 0.1223, 0.125, 0.1297], ["Ge", 0.3778, 0.375, 0.1297], ["Si", 0.1223, 0.625, 0.1297], ["Ge", 0.3778, 0.875, 0.1297], ["Si", 0.6223, 0.125, 0.1297], ["Ge", 0.8778, 0.375, 0.1297], ["Si", 0.6223, 0.625, 0.1297], ["Ge", 0.8778, 0.875, 0.1297], ["Si", 0.0046, 0.9987, 0.0875], ["Ge", 0.2411, 0.2543, 0.0851], ["Si", 0.0044, 0.4997, 0.0854], ["Ge", 0.2489, 0.7485, 0.0829], ["Si", 0.4995, 0.0031, 0.086], ["Ge", 0.7425, 0.2523, 0.0851], ["Si", 0.4995, 0.5042, 0.0853], ["Ge", 0.7474, 0.7489, 0.0882], ["Si", 0.1105, 0.3725, 0.038], ["Ge", 0.3782, 0.1332, 0.0434], ["Si", 0.1199, 0.8782, 0.0416], ["Ge", 0.3821, 0.6258, 0.0367], ["Si", 0.6149, 0.3788, 0.0416], ["Ge", 0.8795, 0.1237, 0.046], ["Si", 0.6156, 0.8666, 0.0457], ["Ge", 0.8821, 0.631, 0.0456], ["Si", 0.001, 0.221, 0.9958], ["Ge", 0.2299, 0.0277, 0.0007], ["Si", 0.9833, 0.767, 0.0003], ["Ge", 0.262, 0.4781, 0.9944], ["Si", 0.4818, 0.2692, 0.9969], ["Ge", 0.7632, 0.9759, 0.0074], ["Si", 0.5356, 0.7308, 0.9953], ["Ge", 0.7429, 0.5178, 0.0035], ["Sc", 0.9581, 0.1384, 0.5134], ["O", 0.278, 0.8348, 0.4851], ["O", 0.8196, 0.4722, 0.9595], ["O", 0.794, 0.4072, 0.6283], ["O", 0.02, 0.1519, 0.8331], ["O", 0.7193, 0.0077, 0.9549], ["O", 0.9647, 0.5974, 0.7458], ["O", 0.5984, 0.0974, 0.8858], ["Sc", 0.6416, 0.4768, 0.6535], ["O", 0.6606, 0.0983, 0.79], ["Sc", 0.5145, 0.2131, 0.7741], ["Tb", 0.3033, 0.0054, 0.7381], ["O", 0.2485, 0.6501, 0.6157], ["Tb", 0.167, 0.3474, 0.5423], ["O", 0.5816, 0.2176, 0.5521], ["Sc", 0.8158, 0.7153, 0.7512], ["O", 0.768, 0.1561, 0.6046], ["O", 0.0532, 0.0545, 0.5571], ["O", 0.7497, 0.5759, 0.7051], ["O", 0.5826, 0.3709, 0.7045], ["O", 0.3745, 0.845, 0.7707], ["O", 0.9364, 0.5237, 0.868], ["Tb", 0.1985, 0.062, 0.6085], ["Tb", 0.062, 0.1863, 0.703], ["O", 0.1227, 0.1444, 0.9836], ["Sc", 0.2343, 0.4024, 0.749], ["O", 0.2189, 0.5046, 0.9428], ["Tb", 0.203, 0.492, 0.6566], ["O", 0.6057, 0.8315, 0.8357], ["O", 0.2392, 0.306, 0.6965], ["Sc", 0.9145, 0.4005, 0.9149], ["O", 0.0168, 0.9814, 0.4777], ["Sc", 0.0411, 0.8892, 0.6847], ["O", 0.5069, 0.7998, 0.952], ["O", 0.0371, 0.1865, 0.6301], ["O", 0.516, 0.4976, 0.4785], ["O", 0.8735, 0.6662, 0.6306], ["O", 0.6571, 0.6409, 0.4481], ["O", 0.6591, 0.812, 0.741], ["O", 0.9317, 0.302, 0.5502], ["Sc", 0.9153, 0.0556, 0.6198], ["O", 0.1773, 0.9509, 0.8295], ["O", 0.9108, 0.1214, 0.7579], ["O", 0.8728, 0.8835, 0.788], ["O", 0.9291, 0.0402, 0.6822], ["O", 0.164, 0.123, 0.7617], ["O", 0.2855, 0.3741, 0.4779], ["O", 0.0553, 0.4695, 0.4964], ["Sc", 0.9242, 0.5675, 0.6813], ["O", 0.503, 0.9683, 0.4842], ["Sc", 0.2494, 0.7829, 0.8184], ["Sc", 0.9908, 0.5085, 0.803], ["O", 0.6341, 0.6275, 0.985], ["O", 0.8952, 0.7911, 0.8846], ["O", 0.3204, 0.3719, 0.862], ["Sc", 0.0351, 0.1491, 0.8949], ["O", 0.3081, 0.9896, 0.9549], ["O", 0.4794, 0.1844, 0.6334], ["Sc", 0.8938, 0.9301, 0.9219], ["O", 0.4645, 0.6832, 0.5354], ["Tb", 0.4241, 0.5922, 0.5994], ["Sc", 0.5372, 0.012, 0.8365], ["Sc", 0.2515, 0.3337, 0.914], ["O", 0.8738, 0.8175, 0.7039], ["O", 0.6331, 0.123, 0.4535], ["Tb", 0.7778, 0.9894, 0.7298], ["Sc", 0.4254, 0.8685, 0.5326], ["Sc", 0.0402, 0.0063, 0.7903], ["O", 0.3402, 0.4571, 0.5525], ["O", 0.075, 0.3278, 0.9054], ["O", 0.2799, 0.9256, 0.5635], ["O", 0.8355, 0.4059, 0.7926], ["O", 0.8561, 0.8537, 0.447], ["Sc", 0.6114, 0.0686, 0.6171], ["Sc", 0.9636, 0.3505, 0.6181], ["Tb", 0.4529, 0.4762, 0.8238], ["Sc", 0.3501, 0.5293, 0.4981], ["O", 0.3977, 0.6714, 0.8273], ["O", 0.7353, 0.7528, 0.5252], ["Sc", 0.7391, 0.4828, 0.8447], ["O", 0.0884, 0.4606, 0.5965], ["O", 0.0616, 0.9762, 0.9173], ["Sc", 0.6689, 0.4585, 0.7514], ["Sc", 0.435, 0.3034, 0.5863], ["O", 0.6135, 0.3604, 0.8048], ["Sc", 0.7297, 0.174, 0.9171], ["O", 0.0751, 0.6853, 0.6769], ["O", 0.123, 0.8692, 0.7441], ["O", 0.0226, 0.7897, 0.5389], ["O", 0.5575, 0.1972, 0.9621], ["O", 0.0336, 0.7092, 0.9586], ["Tb", 0.2314, 0.2162, 0.8223], ["Sc", 0.7899, 0.8046, 0.8351], ["Tb", 0.4835, 0.7309, 0.8828], ["O", 0.4078, 0.1083, 0.8085], ["Sc", 0.6307, 0.0696, 0.5219], ["O", 0.8077, 0.0255, 0.5231], ["O", 0.1889, 0.0283, 0.6789], ["O", 0.0363, 0.9024, 0.6222], ["O", 0.9131, 0.229, 0.9547], ["Sc", 0.2331, 0.9574, 0.8924], ["O", 0.5906, 0.5586, 0.8685], ["O", 0.4478, 0.139, 0.7222], ["O", 0.8329, 0.2625, 0.4745], ["O", 0.0133, 0.4071, 0.6771], ["O", 0.3736, 0.3391, 0.7784], ["O", 0.785, 0.3201, 0.8798], ["Tb", 0.0636, 0.6741, 0.8931], ["Sc", 0.1229, 0.6839, 0.74], ["Tb", 0.0562, 0.7081, 0.6033], ["O", 0.2245, 0.1507, 0.8889], ["O", 0.5541, 0.966, 0.5664], ["O", 0.1172, 0.6605, 0.809], ["O", 0.5759, 0.6416, 0.6411], ["O", 0.3685, 0.3484, 0.9764], ["O", 0.111, 0.3802, 0.7922], ["O", 0.1155, 0.2132, 0.4865], ["Sc", 0.8671, 0.8551, 0.5136], ["O", 0.2732, 0.2221, 0.5784], ["Sc", 0.5233, 0.7488, 0.7784], ["O", 0.243, 0.5607, 0.7236], ["Tb", 0.5036, 0.0053, 0.9382], ["Tb", 0.8279, 0.2102, 0.812], ["Sc", 0.7157, 0.3307, 0.5751], ["Tb", 0.7194, 0.7637, 0.6597], ["Sc", 0.1408, 0.914, 0.5235], ["O", 0.4245, 0.9304, 0.881], ["O", 0.3838, 0.4209, 0.6393], ["O", 0.8796, 0.8696, 0.9866], ["Sc", 0.8841, 0.4124, 0.5035], ["O", 0.5496, 0.5741, 0.769], ["O", 0.1914, 0.6169, 0.4595], ["O", 0.9419, 0.5815, 0.4402], ["O", 0.2322, 0.7702, 0.8834], ["Sc", 0.6371, 0.616, 0.5162], ["O", 0.7878, 0.643, 0.8097], ["O", 0.689, 0.9595, 0.658], ["O", 0.8518, 0.0748, 0.8874], ["O", 0.5764, 0.4282, 0.595], ["Sc", 0.4251, 0.2799, 0.6828], ["O", 0.7419, 0.4733, 0.5305]]}, "structure_after_r2scan": {"lattice_angstrom": [[11.106, 0.0, 0.0], [0.0, 11.106, 0.0], [0.0, 0.0, 32.108]], "sites_fractional": [["Si", 0.9575, 0.9478, 0.4294], ["Ge", 0.2047, 0.2615, 0.4428], ["Si", 0.0708, 0.5242, 0.4492], ["Ge", 0.2473, 0.7583, 0.4342], ["Si", 0.5172, 0.0234, 0.4329], ["Ge", 0.7376, 0.2272, 0.4265], ["Si", 0.5485, 0.5377, 0.4296], ["Ge", 0.7412, 0.7519, 0.4138], ["Si", 0.1124, 0.3922, 0.3916], ["Ge", 0.3633, 0.1345, 0.3981], ["Si", 0.1122, 0.868, 0.3888], ["Ge", 0.3909, 0.6359, 0.3914], ["Si", 0.6194, 0.3755, 0.3898], ["Ge", 0.8824, 0.1122, 0.3878], ["Si", 0.607, 0.8904, 0.3848], ["Ge", 0.885, 0.6153, 0.3843], ["Si", 0.0037, 0.2528, 0.347], ["Ge", 0.2458, 0.002, 0.3489], ["Si", 0.0048, 0.7461, 0.3437], ["Ge", 0.2506, 0.504, 0.3481], ["Si", 0.4954, 0.2455, 0.3479], ["Ge", 0.7468, 0.0008, 0.3434], ["Si", 0.5022, 0.7529, 0.3435], ["Ge", 0.7452, 0.4912, 0.3448], ["Si", 0.1223, 0.125, 0.3027], ["Ge", 0.3778, 0.375, 0.3027], ["Si", 0.1223, 0.625, 0.3027], ["Ge", 0.3778, 0.875, 0.3027], ["Si", 0.6223, 0.125, 0.3027], ["Ge", 0.8778, 0.375, 0.3027], ["Si", 0.6223, 0.625, 0.3027], ["Ge", 0.8778, 0.875, 0.3027], ["Si", 0.0027, 0.0, 0.2594], ["Ge", 0.2472, 0.25, 0.2594], ["Si", 0.0027, 0.5, 0.2594], ["Ge", 0.2472, 0.75, 0.2594], ["Si", 0.5027, 0.0, 0.2594], ["Ge", 0.7472, 0.25, 0.2594], ["Si", 0.5027, 0.5, 0.2594], ["Ge", 0.7472, 0.75, 0.2594], ["Si", 0.1223, 0.375, 0.2162], ["Ge", 0.3778, 0.125, 0.2162], ["Si", 0.1223, 0.875, 0.2162], ["Ge", 0.3778, 0.625, 0.2162], ["Si", 0.6223, 0.375, 0.2162], ["Ge", 0.8778, 0.125, 0.2162], ["Si", 0.6223, 0.875, 0.2162], ["Ge", 0.8778, 0.625, 0.2162], ["Si", 0.0027, 0.25, 0.1729], ["Ge", 0.2472, 0.0, 0.1729], ["Si", 0.0027, 0.75, 0.1729], ["Ge", 0.2472, 0.5, 0.1729], ["Si", 0.5027, 0.25, 0.1729], ["Ge", 0.7472, 0.0, 0.1729], ["Si", 0.5027, 0.75, 0.1729], ["Ge", 0.7472, 0.5, 0.1729], ["Si", 0.1223, 0.125, 0.1297], ["Ge", 0.3778, 0.375, 0.1297], ["Si", 0.1223, 0.625, 0.1297], ["Ge", 0.3778, 0.875, 0.1297], ["Si", 0.6223, 0.125, 0.1297], ["Ge", 0.8778, 0.375, 0.1297], ["Si", 0.6223, 0.625, 0.1297], ["Ge", 0.8778, 0.875, 0.1297], ["Si", 0.0043, 0.998, 0.0874], ["Ge", 0.2421, 0.2531, 0.0855], ["Si", 0.0037, 0.5003, 0.0852], ["Ge", 0.2484, 0.7489, 0.0832], ["Si", 0.4999, 0.0018, 0.0864], ["Ge", 0.7435, 0.2519, 0.0857], ["Si", 0.5, 0.5039, 0.0858], ["Ge", 0.7491, 0.7481, 0.0882], ["Si", 0.1124, 0.3717, 0.0386], ["Ge", 0.379, 0.1309, 0.0435], ["Si", 0.1187, 0.8763, 0.0409], ["Ge", 0.3824, 0.6263, 0.0376], ["Si", 0.617, 0.3788, 0.0424], ["Ge", 0.8794, 0.124, 0.0457], ["Si", 0.6172, 0.8672, 0.0458], ["Ge", 0.8823, 0.6312, 0.0442], ["Si", 0.0038, 0.2216, 0.9966], ["Ge", 0.2276, 0.0276, 0.0013], ["Si", 0.9812, 0.7683, 0.9983], ["Ge", 0.2658, 0.4755, 0.9966], ["Si", 0.4839, 0.2691, 0.9989], ["Ge", 0.7644, 0.9756, 0.0076], ["Si", 0.535, 0.7306, 0.9968], ["Ge", 0.7394, 0.5191, 0.0034], ["Sc", 0.9459, 0.1393, 0.5122], ["O", 0.2684, 0.8361, 0.4825], ["O", 0.812, 0.4726, 0.9586], ["O", 0.7842, 0.4121, 0.6262], ["O", 0.0209, 0.1578, 0.8364], ["O", 0.7181, 0.013, 0.9553], ["O", 0.9524, 0.591, 0.7446], ["O", 0.5963, 0.1001, 0.8869], ["Sc", 0.632, 0.4698, 0.6534], ["O", 0.6536, 0.0904, 0.7922], ["Sc", 0.5046, 0.2032, 0.7738], ["Tb", 0.2906, 0.0012, 0.7395], ["O", 0.2411, 0.6402, 0.6159], ["Tb", 0.1587, 0.3381, 0.5414], ["O", 0.5803, 0.2083, 0.5527], ["Sc", 0.7761, 0.6789, 0.7486], ["O", 0.7678, 0.1753, 0.6056], ["O", 0.0523, 0.0588, 0.553], ["O", 0.7439, 0.5519, 0.7015], ["O", 0.5733, 0.3583, 0.7043], ["O", 0.3714, 0.8408, 0.7718], ["O", 0.9345, 0.5311, 0.8698], ["Tb", 0.1783, 0.0578, 0.609], ["Tb", 0.0475, 0.1851, 0.705], ["O", 0.1207, 0.1416, 0.9812], ["Sc", 0.2267, 0.397, 0.7488], ["O", 0.2276, 0.5015, 0.9448], ["Tb", 0.196, 0.4772, 0.655], ["O", 0.5887, 0.8263, 0.8413], ["O", 0.2331, 0.3002, 0.6959], ["Sc", 0.9181, 0.4056, 0.9165], ["O", 0.0038, 0.9802, 0.4762], ["Sc", 0.0305, 0.8858, 0.687], ["O", 0.5005, 0.7996, 0.9537], ["O", 0.0202, 0.1749, 0.6324], ["O", 0.5081, 0.4984, 0.4765], ["O", 0.881, 0.6531, 0.6257], ["O", 0.6527, 0.6397, 0.4462], ["O", 0.6699, 0.822, 0.764], ["O", 0.9207, 0.3024, 0.5478], ["Sc", 0.8838, 0.044, 0.6263], ["O", 0.1792, 0.9503, 0.8293], ["O", 0.905, 0.142, 0.7602], ["O", 0.8796, 0.9229, 0.7969], ["O", 0.9135, 0.0295, 0.6885], ["O", 0.1586, 0.1286, 0.7628], ["O", 0.278, 0.3692, 0.4765], ["O", 0.0493, 0.4696, 0.4955], ["Sc", 0.9201, 0.5602, 0.6803], ["O", 0.4905, 0.9656, 0.4788], ["Sc", 0.2447, 0.7806, 0.8172], ["Sc", 0.9837, 0.5144, 0.8035], ["O", 0.6322, 0.6288, 0.984], ["O", 0.8709, 0.8021, 0.8825], ["O", 0.3276, 0.3676, 0.8645], ["Sc", 0.0352, 0.1513, 0.8986], ["O", 0.3034, 0.9867, 0.9553], ["O", 0.4794, 0.1795, 0.6321], ["Sc", 0.8792, 0.9383, 0.9205], ["O", 0.4543, 0.6807, 0.5337], ["Tb", 0.4193, 0.5885, 0.598], ["Sc", 0.529, 0.011, 0.8392], ["Sc", 0.2527, 0.3345, 0.9168], ["O", 0.838, 0.8, 0.7046], ["O", 0.6242, 0.1213, 0.4491], ["Tb", 0.7797, 0.9868, 0.7424], ["Sc", 0.4129, 0.8666, 0.5295], ["Sc", 0.0386, 0.0176, 0.7953], ["O", 0.333, 0.451, 0.5515], ["O", 0.0781, 0.3308, 0.9045], ["O", 0.267, 0.9169, 0.5627], ["O", 0.8255, 0.4095, 0.7957], ["O", 0.8473, 0.8508, 0.4448], ["Sc", 0.6108, 0.0786, 0.6064], ["Sc", 0.9492, 0.336, 0.6175], ["Tb", 0.4555, 0.4657, 0.8259], ["Sc", 0.3415, 0.5243, 0.4968], ["O", 0.3925, 0.6594, 0.8254], ["O", 0.7256, 0.7539, 0.5234], ["Sc", 0.7464, 0.5001, 0.8479], ["O", 0.0841, 0.4374, 0.5969], ["O", 0.0533, 0.967, 0.9138], ["Sc", 0.6711, 0.4315, 0.7519], ["Sc", 0.4276, 0.2989, 0.5859], ["O", 0.6036, 0.3424, 0.8017], ["Sc", 0.7219, 0.1854, 0.9195], ["O", 0.0637, 0.692, 0.6774], ["O", 0.1134, 0.8646, 0.7451], ["O", 0.0132, 0.7941, 0.5381], ["O", 0.5584, 0.2014, 0.9623], ["O", 0.0272, 0.7092, 0.9559], ["Tb", 0.2272, 0.2215, 0.8247], ["Sc", 0.7741, 0.8149, 0.83], ["Tb", 0.4615, 0.728, 0.8861], ["O", 0.3993, 0.1049, 0.8098], ["Sc", 0.6185, 0.0672, 0.5153], ["O", 0.7943, 0.0265, 0.5211], ["O", 0.1732, 0.0209, 0.6806], ["O", 0.0189, 0.9041, 0.6235], ["O", 0.9178, 0.2351, 0.9551], ["Sc", 0.2316, 0.9582, 0.8932], ["O", 0.5878, 0.5592, 0.8684], ["O", 0.4386, 0.1288, 0.7217], ["O", 0.8197, 0.2633, 0.4727], ["O", 0.0024, 0.3984, 0.6769], ["O", 0.3671, 0.3365, 0.7786], ["O", 0.7827, 0.3307, 0.8814], ["Tb", 0.0442, 0.698, 0.8887], ["Sc", 0.1101, 0.6798, 0.7399], ["Tb", 0.0571, 0.7145, 0.6027], ["O", 0.2227, 0.1486, 0.891], ["O", 0.5411, 0.9665, 0.5597], ["O", 0.1061, 0.6644, 0.8088], ["O", 0.5767, 0.639, 0.6388], ["O", 0.3698, 0.3456, 0.9783], ["O", 0.1063, 0.3863, 0.7932], ["O", 0.0999, 0.2143, 0.4832], ["Sc", 0.858, 0.8568, 0.5124], ["O", 0.2675, 0.2152, 0.5789], ["Sc", 0.5169, 0.7445, 0.7856], ["O", 0.229, 0.5547, 0.7226], ["Tb", 0.5019, 0.0061, 0.9409], ["Tb", 0.8195, 0.2097, 0.8183], ["Sc", 0.7099, 0.3365, 0.573], ["Tb", 0.7325, 0.7592, 0.6464], ["Sc", 0.1318, 0.9167, 0.5212], ["O", 0.4193, 0.9325, 0.8838], ["O", 0.3818, 0.414, 0.639], ["O", 0.8788, 0.8719, 0.9846], ["Sc", 0.8767, 0.4129, 0.5011], ["O", 0.5951, 0.5804, 0.7708], ["O", 0.1864, 0.6155, 0.4581], ["O", 0.9367, 0.5816, 0.4388], ["O", 0.237, 0.7677, 0.8817], ["Sc", 0.6278, 0.616, 0.5144], ["O", 0.8089, 0.6505, 0.8117], ["O", 0.7206, 0.9503, 0.6313], ["O", 0.8477, 0.091, 0.8885], ["O", 0.5667, 0.4284, 0.5922], ["Sc", 0.4191, 0.2693, 0.6822], ["O", 0.7345, 0.4751, 0.5277]]}, "definitions": "The barrier for holes is the channel's valence edge less the insulator's, and that for electrons is the insulator's conduction edge less the channel's. By our own rule, the glass's valence edge passes over one filled level for every 20 anions, which in oxides usually puts it 0.2 to 0.7 eV under the highest, and with nitrogen can put it further. Its conduction edge passes over up to as many empty levels that are spread over fewer than ten atoms.", "run_times": ["r²SCAN and HSE06 on the channel's crystal in our DFT code (8 atoms): 40 s on 16 vCPUs (AMD EPYC).", "melt, quench and vibrations of the glass with PET-MAD, 6 runs (100 atoms): 2,070 to 2,131 s each on 4 vCPUs (Intel Xeon).", "r²SCAN relaxation of the glass in our DFT code, 6 runs (100 atoms): 109 to 478 s each on 16 vCPUs (AMD EPYC).", "levels of the glass in our DFT code, once with HSE06 and twice with dielectric-dependent PBE0, 6 runs (100 atoms): 231 to 417 s each on 16 vCPUs (AMD EPYC, Intel Xeon).", "melt and quench of the insulator on the channel with PET-MAD, 10 runs (229 atoms): 654 to 1,283 s each on 16 vCPUs (AMD EPYC, Intel Xeon).", "r²SCAN relaxation of the stack in our DFT code, 10 runs (229 atoms): 220 to 817 s each on 16 vCPUs (AMD EPYC, Intel Xeon)."]}